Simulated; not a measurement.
{"formula": "ZnTa2O6", "space_group": "P4_2/mnm", "property": "point defect", "of": {"defect": "interstitial Zn"}, "method": {"name": "r²SCAN supercell at one k-point, searched from several starting structures in PBEsol, corrected for its size, and set against HSE06's band edges", "program": "VASP 6.6.1, with our DFT code for the band edges and the permittivity, and pydefect 0.10.1 for the correction", "known_error": "This sort of defect wasn't checked systematically, but donors' levels deeper than 0.1 eV were 0.4 eV from measured ones on average, and anion vacancies' 0.6 eV; formation energies were 0.5 eV off for Schottky and Frenkel pairs, nearly all in halides, and a like calculation of neutral oxygen vacancies was 0.8 eV off."}, "notes": ["Charges from +2 to 0 were calculated, in a supercell of 72 atoms whose images lie 9.5 Å apart. There, at one mean-value k-point, away from Γ, VASP relaxed six defect structures with PBEsol, and then, with r²SCAN, the best at each charge that the defect held. A relaxation stops, often at its first step in the second functional, once it is predicted to gain under 4 meV more in the first or 8 meV in the second, and that gain is counted. One that runs out of steps may have up to 50 meV left. The size correction (after Kumagai and Oba) uses a static permittivity of 38 to 40 by axis.", "Only its likeliest places were calculated, so a lower one may have been missed. Only the nearest neighbours are listed, so longer bonds may be left out. In such a compound of Ta, HSE06's gap may be too wide as well as too narrow, and the levels' depths err with it. The edges' error also passes into the formation energies of charged states, and of those with a shallow or localised carrier.", "The remaining notes are on the crystal's structure and ground state.", "In a wide-gap oxide of Ti, V, Nb, Ta, Mo or W, the gap in r²SCAN is typically 0 to 15% below the measured edge of absorption, by our tests."], "caution": "Some of these results are doubtful; see the notes after them.", "structure": {"cell": {"a": 4.739, "c": 9.188}, "sites": [["Zn", "2a", 0, 0, 0], ["Ta", "4e", 0, 0, 0.332], ["O", "4f", 0.3109, 0.3109, 0], ["O", "8j", 0.2957, 0.2957, 0.323]], "relaxed_in": "r²SCAN", "starting_structure": "a calculated one from the Materials Cloud three-dimensional crystals database, as copied in the data set Massive Atomic Diversity"}, "values": {"host_band_gap_eV": 4.47, "stable_charges": [2, 1, 0], "further_charges_may_be_stable": true, "transition_levels": [{"charges": "+2/+1", "above_valence_band_eV": null, "below_conduction_band_eV": null}, {"charges": "+1/0", "above_valence_band_eV": null, "below_conduction_band_eV": null}], "formation_energy_with_fermi_level_at_valence_band_top_eV": {"+2": -4.96, "+1": null, "0": null}, "formation_energy_with_fermi_level_in_mid_gap_eV": -0.49, "growth_for_these_energies": {"favours_the_defect": "most", "chemical_potentials_from_elements_at_0_K_eV": {"Zn": 0.0}, "in_equilibrium_with": ["elemental Zn"]}, "opposite_growth": {"chemical_potentials_from_elements_at_0_K_eV": {"Zn": -2.35}, "in_equilibrium_with": ["O₂ gas at 1000 K and 1 bar", "solid Ta₂O₅ (structure by analogy)"], "adds_to_formation_energy_eV": 2.35}, "unpaired_electrons": {"+2": 0, "+1": 1}}, "ground_state": {"method": "r²SCAN", "program": "our DFT code", "energy_above_hull_meV_per_atom": 7, "magnetic_order": "none"}, "notes_on_the_results": {"notes": ["Aligned by the mean electrostatic potential, HSE06's valence-band top lies 0.72 eV below r²SCAN's, and its conduction-band bottom 0.33 eV above r²SCAN's, whose gap is 3.42 eV with the supercell's settings. These values leave out spin–orbit coupling, which narrows the ground state's gap by 0.02 eV. Unless it is said below, a deep level stays put while those edges move, so its depth changes by that edge's shift.", "It isn't known whether the defect can turn negative.", "At a charge of +2, it has 6 O at 1.90 to 2.32 Å. At a charge of +1 the defect has the localised electron. It is shared by two Ta, which close from 3.19 to 2.98 Å and hold 35% of its orbital each.", "The following capture's numbers are only for information, and aren't settled, since the energy of one of its two charges isn't. At a charge of +1 the defect can capture a hole from the valence-band top, which frees 4.11 eV. The atoms then move, by 2.9 amu^½ Å in mass-weighted distance, and give 1.06 eV to phonons, so the emission peaks at 3.06 eV. Of that relaxation, 0.36 eV is the correction for the cell's size, mostly for the ions' polarisation beyond it. The motion and its forces are only those within the cell. By the forces that set off that motion, the phonons' mean energy is 66 meV, and so the Huang–Rhys factor is 16. That makes the band 0.62 eV wide at half its height in the cold, and 0.67 eV at 300 K. The two states' parabolas cross 2.2 eV up, which is the classical barrier to capture without light. Any error in HSE06's gap passes into these energies.", "An electron traps itself beside it by 0.36 eV, and in the perfect crystal by 0.41 eV, so the defect hardly binds it, and the energy and levels at a charge of +1 aren't counted.", "These numbers aren't settled, and are only for information. With the Fermi level at the valence-band top, the formation energy came out at −0.84 eV at a charge of +1 and 3.62 eV or less at 0. A bound isn't a run's energy, but that of the next charge with a weakly bound carrier added. A localised carrier's energy is from an orbital of the distorted cell without it, and moves with its band edge from r²SCAN to HSE06. Counted from the valence-band top, the runs put the level (+2/+1) at 4.11 eV.", "O₂ is taken as no richer than at 1000 K and 1 bar, and all else is at 0 K. With the Fermi level less than 2.48 eV above the valence-band top its energy is below zero, so it would form until it had pushed the Fermi level back.", "The remaining notes are on the crystal's structure and ground state.", "The crystal lies 7 meV per atom above another structure of this formula, a measured one (COD 2002311) in space group Pbcn."]}, "run_times": {"this_property": ["Our DFT code, r²SCAN single point (18 atoms, 75 k-points): 10 s on 4 vCPUs (AMD EPYC).", "Our DFT code, HSE06 single point with band energies (18 atoms, 32 k-points, bands at 1 k-point): 25 s on 16 vCPUs (AMD EPYC).", "Our DFT code, r²SCAN single point with band energies (18 atoms, 108 k-points, bands at 4 k-points): 9 s on 4 vCPUs (AMD EPYC).", "Our DFT code, r²SCAN DFPT Γ-point phonons, permittivity and Born charges with their ground state (18 atoms, 75 k-points, further k-points of its own for the field's response): 22 s on 16 vCPUs (AMD EPYC).", "pydefect, finite-size charge corrections, 10 runs: 2 to 4 s each on 4 vCPUs, summing to 30 s.", "Its runs, timed or not, include those on the perfect crystal, and any on an element, but not those behind its hull of competing phases."]}}